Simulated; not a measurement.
{"formula": "K4V(CN)6", "space_group": "P2_1/c", "property": "refractive index and optical absorption", "method": {"name": "r²SCAN by independent particles, moved to HSE06's gap, without excitons, local fields, phonons or spin–orbit coupling", "program": "dft", "known_error": "We have no test on magnets, and in our tests on 54 other crystals with direct gaps over 1.2 eV, it missed the refractive index measured below the gap by 3% on average."}, "notes": ["In a magnet one shift for all transitions is crude, and those within an ion's own shell, which colour many such crystals, are missing.", "HSE06 can open a false gap in a magnetic chalcogenide, pnictide or intermetallic compound of V, Cr, Fe, Co or Ni that is really a metal, or make a real gap far too wide: in one of our tests three times the measured one.", "The onsets share the error of HSE06's gap. In our tests on 44 magnetic insulators of 3d metals, HSE06 missed the measured gap, mostly an edge of absorption, by 0.7 eV on average, and was usually too wide.", "Coordinates of k are in the reciprocal axes of the conventional cell.", "The remaining notes are on the crystal's structure and ground state.", "r²SCAN can choose the wrong magnetic order, or give one to a crystal that really has none."], "caution": "Some of these results are doubtful; see the notes after them.", "structure": {"cell": {"a": 7.475, "b": 21.444, "c": 8.517, "beta": 106.53}, "sites": [["K", "4e", 0.196, 0.2488, 0.1749], ["K", "4e", 0.2243, 0.0487, 0.9325], ["K", "4e", 0.2303, 0.046, 0.4315], ["K", "4e", 0.3022, 0.6387, 0.2018], ["V", "4e", 0.321, 0.6252, 0.7044], ["C", "4e", 0.1323, 0.5942, 0.8329], ["C", "4e", 0.1351, 0.5922, 0.4831], ["C", "4e", 0.171, 0.7108, 0.6663], ["C", "4e", 0.4522, 0.5358, 0.7358], ["C", "4e", 0.4908, 0.1567, 0.9247], ["C", "4e", 0.4932, 0.1562, 0.5706], ["N", "4e", 0.0265, 0.5767, 0.9015], ["N", "4e", 0.032, 0.5721, 0.3635], ["N", "4e", 0.0779, 0.7444, 0.1433], ["N", "4e", 0.3854, 0.1708, 0.9972], ["N", "4e", 0.3913, 0.1699, 0.4435], ["N", "4e", 0.4785, 0.5138, 0.2488]], "relaxed_in": "r²SCAN", "starting_structure": "a calculated one from the Materials Cloud three-dimensional crystals database, as copied in the data set Massive Atomic Diversity"}, "values": {"refractive_index_at_long_wavelengths": 1.64, "electronic_permittivity": 2.68, "refractive_index_at_589_nm": 1.67, "refractive_index_at_589_nm_by_polarisation": {"along b": 1.66, "perpendicular to the ab plane": 1.67, "along a": 1.68}, "birefringence_at_long_wavelengths": 0.017, "birefringence_at_589_nm": 0.018, "abbe_number": 26, "onset_of_direct_absorption_at_1_per_μm_eV": 3.24, "onset_above_band_gap_eV": 0.31, "onset_of_direct_absorption_at_10_per_μm_eV": 4.99, "direct_absorption_at_589_nm_per_μm": 0, "efficiency_of_an_ideal_solar_cell_0.5_μm_thick_by_direct_absorption_percent": 0.7}, "ground_state": {"method": "r²SCAN", "program": "dft", "energy_above_hull_meV_per_atom": 122, "magnetic_order": "ferrimagnetic", "kind_of_order_is_decided_in_this_method": false}, "notes_on_the_results": {"notes": ["Every transition is moved up by 1.21 eV, which makes the least direct gap 2.96 eV, as in HSE06. The band gap in HSE06 is 2.93 eV, and without a phonon or the flip of a spin nothing is absorbed between the two.", "The transition across r²SCAN's least direct gap, at the zone-boundary point k = (0.5, 0.5, 0), is forbidden or nearly so: its Kane energy 2|p|²/m is under 0.01 eV. The first transition at that point whose mean Kane energy is 1 eV or more lies 2.02 eV higher.", "Some polarisation reaches 1 per μm at 3.22 eV, but from 3.33 to 4.90 eV none does, and only at 4.96 eV do they all. The first polarisation lies at 19° from b and the last at 7° from c, 84° apart. In between, the strongest absorption falls back to 0.00 per μm, at 3.62 eV.", "Up to 10 eV, the mean ε₂, smoothed by 0.1 eV, has 5 peaks, of which the lowest in energy and the most prominent are 2.7 at 5.2 eV, 3.3 at 6.2 eV, 4.0 at 9.0 eV and 4.5 at 9.7 eV.", "Sunlight (AM1.5G) offers 2.3 mA/cm² above the band gap of 2.93 eV, of which a film 500 nm thick on a mirror, with no reflection at its front, absorbs 0.3. With only the radiative loss of a perfect absorber with that gap, a film's efficiency would be 0.7%.", "A weaker band lies below the main absorption, and the onset at 1 per μm may be either's.", "The remaining notes are on the crystal's structure and ground state.", "The magnetic order is undecided, since the lowest states are too close to rank with confidence.", "The gap depends on the order: in r²SCAN and on the same k-points, another state, with opposed spins and no net moment, has a gap that is 0.18 eV wider.", "Without a U, the gap in r²SCAN of a compound with moments on an open d shell can be several times too narrow."]}, "run_times": {"this_property": ["HSE06 single point with band energies (68 atoms, 6 k-points, bands at 1 k-point, spin-polarised): 3.0 min on 32 vCPUs (Intel Xeon).", "r²SCAN single point with independent-particle optics (68 atoms, 32 k-points, 16-point k-mesh for the optics, 481 bands, k·p interpolation between the k-points, spin-polarised): 9.7 min on 16 vCPUs (Intel Xeon).", "r²SCAN single point with independent-particle optics (68 atoms, 32 k-points, 1 k-point for the optics, 126 empty bands, spin-polarised): 11 min on 16 vCPUs (AMD EPYC).", "Together these used 7.2 vCPU-hours."]}}